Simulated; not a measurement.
{"formula": "Ca8IrAu2", "space_group": "Cm", "property": "orbital make-up of the electronic states", "method": {"name": "r²SCAN, with Löwdin's projections of the states", "program": "our DFT code", "known_error": "In our tests on 61 crystals, our DFT code and VASP agreed within 0.05 eV on a centre and 1 point on a share nine times in ten, but another choice of orbitals often changes a share by 10 to 60% of itself, and typically moves a centre by 0.1 eV, or by 0.3 for an early metal's d and 0.7 for a metal's p."}, "notes": ["Our DFT code projects the states on free atoms' orbitals, made orthogonal by Löwdin's method, and our own script averages over energy, so counts and shares are approximate.", "A shell's centre is the mean energy of the middle 80% of its filled states, over all its element's atoms, and its marks are the means around their 10% and 90% points. Its count includes its share of the bonds, so a formally empty shell has one too.", "Energies are from the Fermi level, and states are counted down to −12 eV. A shell may have gaps between its marks, so its centre is a mean and needn't be a level. Weight in a distant band can pull a mark far out, and the centre too.", "Densities of states are of both spins, and are converged to about 5%, except beside narrow peaks and in dips. Those at the Fermi level are averaged over about 0.1 eV, so beside a steep edge they take in its tail.", "The empty d shell of Ca is projected on for the shares, and not for the counts.", "The d shell of Ca is wide enough to take in part of the neighbours' states, so its weight at the Fermi level can be too high.", "These states are calculated without spin–orbit coupling, which would split Au 5d and Ir 5d."], "caution": "Some of these results are doubtful; see the notes after them.", "structure": {"cell": {"a": 8.562, "b": 13.378, "c": 6.616, "beta": 113.83}, "sites": [["Ca", "2a", 0, 0, 0], ["Ca", "2a", 0.3188, 0, 0.6306], ["Ca", "4b", 0.1374, 0.3115, 0.7719], ["Ca", "4b", 0.3718, 0.3744, 0.3858], ["Ca", "4b", 0.4415, 0.1342, 0.1597], ["Ir", "2a", 0.6524, 0, 0.0185], ["Au", "4b", 0.195, 0.1878, 0.3683]], "relaxed_in": "r²SCAN", "starting_structure": "a calculated one from the Alexandria database"}, "values": {"filled_shells": {"Ir 5d": {"electrons_per_atom": 8.9, "centre_eV": -2.12, "lower_mark_eV": -2.3, "upper_mark_eV": -1.7}, "Au 5d": {"electrons_per_atom": 9.8, "centre_eV": -4.82, "lower_mark_eV": -5.1, "upper_mark_eV": -4.6}}, "states_at_the_fermi_level_per_eV_per_atom": 0.51, "mean_states_per_eV_per_atom_in_ranges_from_the_fermi_level": {"−1.5 to 0 eV": 0.48, "−0.3 to 0 eV": 0.53, "0 to 0.3 eV": 0.64, "0 to 1.5 eV": 0.95}, "shares_at_the_fermi_level_percent": {"Ca 3d": 54, "Ir 5d": 3, "Au 5d": 1, "the rest": 43}, "states_at_the_fermi_level_per_eV_per_atom_of_its_element": {"Ca 3d": 0.38, "Ir 5d": 0.14, "Au 5d": 0.032}}, "ground_state": {"method": "r²SCAN", "program": "our DFT code", "energy_above_hull_meV_per_atom": 63, "magnetic_order": "none"}, "notes_on_the_results": {"notes": ["Within 1.5 eV of the Fermi level the density of states, per eV and atom and averaged over about 0.1 eV, is highest (1.25) at the upper end of that range. Within 1.5 eV of the Fermi level it is lowest (0.36) at −1.05 eV.", "The rest of the states lies in shells that aren't named, such as most elements' outer s, or in no orbital, as between the atoms. At the Fermi level it is so large that the named shells are a poor description. Most metals' empty p shells aren't projected on, so their neighbours' counts and shares take in part of that weight."]}, "run_times": {"this_property": ["Our DFT code, r²SCAN single point with density of states, 2 runs (11 atoms, 6×6×6 k-mesh, 1,100-point k-mesh for the density of states): 1.8 min each on 16 vCPUs (AMD EPYC).", "Of these, the runs added for the analysis of the shells (methods run: r²SCAN) used 29 vCPU-minutes.", "Of these, the runs added for the analysis of the Fermi level (methods run: r²SCAN) used 28 vCPU-minutes.", "A calculation may also rest on runs that weren't added for it."]}}